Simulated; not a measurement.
{"formula": "Ag2InGaTe2Se2", "space_group": "C2", "property": "Seebeck coefficient against doping and temperature", "of": {"carriers": "holes"}, "method": {"name": "Boltzmann equation at a constant relaxation time, on HSE06's bands with spin–orbit coupling, as our own script fitted them to its levels and r²SCAN's", "program": "The DFT code and BoltzTraP2 26.3.1", "known_error": "In our tests on 16 doped crystals with gaps under 1 eV in r²SCAN, it missed 66 measured coefficients by 20 μV/K in the median, and nine in ten by under 70."}, "notes": ["BoltzTraP2 interpolated the bands from 172 k-points that symmetry leaves distinct, and misses further points near the edges by about 2 meV.", "Each mass is that of one parabolic band with as many holes and the same conductivity or Seebeck coefficient.", "The values without an axis are for grains of all orientations side by side. In so low a symmetry the axes are the conductivity's principal ones, which are found anew at each doping and temperature.", "While one sign of carrier conducts, the coefficient depends on how the relaxation time changes with energy, and not on its length. The second set of values has scattering in proportion to the density of states, which in doped crystals missed measurements by more, nearly always falling short, and sometimes had the wrong sign.", "The highest power factor is sought among the dopings of 10¹⁷ to 10²¹ per cm³ that give the coefficient the carriers' own sign, and leave the Fermi level within 0.5 eV of the gap.", "Doping only moves the Fermi level in the static crystal's bands, which is crude at 10²¹ per cm³. Phonon drag and polarons are left out, and whether the crystal can be so doped or so heated isn't calculated.", "The remaining notes are on the crystal's structure and ground state.", "r²SCAN+rVV10 puts Cu's and Ag's filled d levels too high, so such a compound's gap is typically 0.6 to 1.1 eV too narrow, and can close.", "With spin–orbit coupling a gap in r²SCAN+rVV10 is usually too narrow, so it needn't be nearer the real one than the gap without."], "caution": "Some of these results are doubtful; see the notes after them.", "values": {"net_doping_per_cm3": [1e+18, 1e+19, 1e+20, 1e+21], "seebeck_coefficient_microvolt_per_K": {"300 K": [442, 263, 124, 38], "600 K": [580, 384, 205, 77], "900 K": [635, 452, 262, 109]}, "seebeck_coefficient_with_scattering_by_density_of_states_microvolt_per_K": {"300 K": [311, 140, 65, 1], "600 K": [462, 271, 121, 9], "900 K": [290, 344, 169, 28]}, "seebeck_coefficient_by_axis_microvolt_per_K": {"best conducting": {"300 K": [425, 249, 121, 40], "600 K": [571, 376, 200, 83], "900 K": [629, 446, 258, 116]}, "second": {"300 K": [443, 262, 124, 37], "600 K": [579, 384, 204, 73], "900 K": [633, 451, 261, 106]}, "third": {"300 K": [468, 281, 127, 38], "600 K": [590, 394, 211, 75], "900 K": [643, 460, 269, 106]}}, "conductivity_over_relaxation_time_1e18_per_ohm_m_s": {"300 K": [0.046, 0.43, 3.9, 31], "600 K": [0.039, 0.39, 3.7, 29], "900 K": [0.034, 0.34, 3.3, 26]}, "conductivity_over_relaxation_time_by_axis_1e18_per_ohm_m_s": {"best conducting": {"300 K": [0.056, 0.5, 4.2, 31], "600 K": [0.043, 0.42, 3.9, 29], "900 K": [0.036, 0.36, 3.4, 27]}, "second": {"300 K": [0.046, 0.43, 3.8, 31], "600 K": [0.038, 0.38, 3.6, 29], "900 K": [0.034, 0.33, 3.2, 25]}, "third": {"300 K": [0.037, 0.37, 3.7, 30], "600 K": [0.036, 0.36, 3.5, 28], "900 K": [0.033, 0.33, 3.2, 25]}}, "undoped_seebeck_coefficient_microvolt_per_K": {"600 K": -609, "900 K": -409}, "undoped_seebeck_coefficient_with_scattering_by_density_of_states_microvolt_per_K": {"600 K": -836, "900 K": -554}, "undoped_seebeck_coefficient_by_axis_microvolt_per_K": {"best conducting": {"600 K": -598, "900 K": -406}, "second": {"600 K": -620, "900 K": -418}, "third": {"600 K": -609, "900 K": -401}}, "undoped_conductivity_over_relaxation_time_1e18_per_ohm_m_s": {"600 K": 0.0002, "900 K": 0.0096}, "undoped_conductivity_over_relaxation_time_by_axis_1e18_per_ohm_m_s": {"best conducting": {"600 K": 0.00021, "900 K": 0.01}, "second": {"600 K": 0.0002, "900 K": 0.0098}, "third": {"600 K": 0.00018, "900 K": 0.0089}}, "undoped_carriers_of_each_sign_per_cm3": {"600 K": 730000000000000.0, "900 K": 4e+16}, "fermi_level_below_the_valence_band_top_eV": {"300 K": [-0.06, 0.01, 0.1, 0.32], "600 K": [-0.19, -0.07, 0.07, 0.3], "900 K": [-0.36, -0.18, 0.01, 0.27]}, "conductivity_mass_in_electron_masses": {"300 K": [0.61, 0.65, 0.72, 0.92], "600 K": [0.73, 0.73, 0.77, 0.98], "900 K": [0.83, 0.83, 0.86, 1.1]}, "seebeck_mass_in_electron_masses": {"300 K": [0.67, 0.75, 1.0, 1.3], "600 K": [0.97, 0.99, 1.1, 1.3], "900 K": [1.1, 1.1, 1.2, 1.3]}, "highest_power_factor_over_relaxation_time_1e10_W_per_m_K2_s": {"300 K": 6.2, "600 K": 19, "900 K": 32}, "doping_at_that_power_factor_per_cm3": {"300 K": 2e+20, "600 K": 4e+20, "900 K": 6e+20}, "seebeck_coefficient_at_that_power_factor_microvolt_per_K": {"300 K": 102, "600 K": 120, "900 K": 141}, "gap_of_these_bands_eV": 0.99}, "structure": {"cell": {"a": 8.83, "b": 11.851, "c": 6.151, "beta": 134.28}, "sites": [["Ag", "2a", 0, 0, 0], ["Ag", "2b", 0, 0.7795, 0.5], ["In", "2a", 0, 0.5123, 0], ["Ga", "2b", 0, 0.2735, 0.5], ["Te", "4c", 0.2356, 0.1477, 0.4864], ["Se", "4c", 0.225, 0.3864, 0.9617]], "relaxed_in": "r²SCAN+rVV10", "starting_structure": "a calculated one from the Materials Project"}, "ground_state": {"method": "r²SCAN+rVV10", "program": "dft", "energy_above_hull_meV_per_atom": 24, "magnetic_order": "none"}, "notes_on_the_results": {"notes": ["The bands are r²SCAN's, corrected by a fit to HSE06's own levels at 38 k-points. Near the edges the fit misses a point that is left out of it by about 4 meV, on average.", "The bands have a gap of 0.99 eV, against a gap of 0.54 eV in r²SCAN with spin–orbit coupling. HSE06 was made self-consistent on a thin k-mesh, which can widen a narrow gap by about 0.05 eV.", "Within 0.3 eV of their top, the valence bands have maxima at Γ (one valley) and at Γ (one valley, 0.07 eV lower).", "The undoped crystal's own electrons and holes change the coefficient by 10 μV/K or more up to 10¹⁸ per cm³ at 900 K, and the second set's often at heavier doping and lower temperature too. Those values hang on the gap, and on giving electrons and holes the same relaxation time.", "The undoped values hang on the gap, and the coefficient above all on the assumption that electrons and holes have the same relaxation time. At 600 and 900 K they hold only for a perfect crystal, since a real one's defects can outnumber so few carriers. At 600 K the coefficient can be tens of μV/K off, since the sums count no state over 18 kT from the Fermi level. At 300 K the gap is too wide for the sums to give them."]}, "run_times": {"this_property": ["r²SCAN single point, 2 runs (8 atoms): 18 s (45 k-points) and 33 s (180 k-points) on 4 vCPUs (Intel Xeon).", "r²SCAN single point with band energies (8 atoms, 96 k-points, bands at 171 k-points): 15 s on 16 vCPUs (AMD EPYC).", "r²SCAN single point with band energies (8 atoms, 96 k-points, bands at 5 k-points): 40 s on 4 vCPUs (Intel Xeon).", "r²SCAN+SOC single point with band energies, 6 runs (8 atoms, 75 k-points): from 21 s (bands at 4 k-points) to 59 s (bands at 85 k-points) on 16 vCPUs (AMD EPYC), summing to 3.9 min.", "Gaussian-process model of a hybrid's correction to the bands, 3 runs: 1 s each on 4 vCPUs (AMD EPYC), summing to 3 s.", "HSE06+SOC single point with band energies, 2 runs (8 atoms, 16 k-points, light settings): 4.7 min (bands at 12 k-points) and 5.7 min (bands at 18 k-points) on 16 vCPUs (AMD EPYC).", "BoltzTraP2, band interpolation and Boltzmann transport (8 atoms, 8 bands, 172 irreducible k-points): 16 s on 4 vCPUs (AMD EPYC).", "BoltzTraP2, band interpolation and search for valleys (8 atoms, 8 bands, 172 irreducible k-points): 14 s on 4 vCPUs (AMD EPYC).", "Together these used 4.0 vCPU-hours."]}}